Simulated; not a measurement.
{"formula": "MnPS3", "space_group": "P2_1/c", "property": "band gap", "method": {"name": "HSE06, without phonons or spin–orbit coupling", "program": "dft", "known_error": "In our tests on eight chalcogenides of divalent manganese, HSE06 missed the measured gap by 0.3 eV on average, and was about 1 eV too narrow in the one oxide."}, "notes": ["HSE06's band edges were sought on its k-mesh, at points where the ground state's bands lie at or near their edges, and where its own levels pointed to a narrower gap. So a place that symmetry doesn't fix is usually taken from those bands, and is only rough.", "Excitations within a partly filled d shell can absorb light far below this gap.", "Coordinates of k are in the reciprocal axes of the conventional cell.", "The remaining notes are on the crystal's structure and ground state.", "r²SCAN can choose the wrong magnetic order, or give one to a crystal that really has none."], "values": {"band_gap_eV": 3.16, "gap_type": "indirect", "valence_top_at": "zone-boundary point k = (0, 0.5, 0)", "conduction_bottom_at": "zone-boundary point k = (0.5, 0, 0)", "least_direct_gap_eV": 3.4, "least_direct_gap_at": "near k = (0.38, 0.2, 0.03)"}, "measured": ["Measured on MnPS3 (layered MPS3 structure, C2/m): band gap 2.94 eV (5 K, optical).", "Measured on MnPS3 (monoclinic, C2/m): band gap 3.0 eV.", "Measured on MnPS3 (C2/m): band gap 3.0 eV.", "Measured on MnPS3 (monoclinic, C2/m): optical gap 3.0 eV."], "structure": {"cell": {"a": 6.437, "b": 5.841, "c": 12.31, "beta": 115.16}, "sites": [["Mn", "4e", 0.1909, 0.0148, 0.1664], ["P", "4e", 0.3465, 0.5668, 0.4213], ["S", "4e", 0.1509, 0.2032, 0.8301], ["S", "4e", 0.1625, 0.746, 0.4912], ["S", "4e", 0.4891, 0.7374, 0.8342]], "relaxed_in": "r²SCAN", "starting_structure": "a calculated one from the Open Quantum Materials Database"}, "ground_state": {"method": "r²SCAN", "program": "dft", "energy_above_hull_meV_per_atom": 40, "band_gap_eV": 2.1, "magnetic_order": "antiferromagnetic"}, "notes_on_the_results": {"notes": ["The remaining notes are on the crystal's structure and ground state.", "The crystal lies 40 meV per atom above another structure of this formula, one from the Materials Project in space group C2/m."]}, "run_times": {"this_property": ["HSE06 single point with band energies (20 atoms, 18 k-points, bands at 9 k-points, spin-polarised): 65 s on 16 vCPUs (AMD EPYC)."]}}